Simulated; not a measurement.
{"formula": "ZnMnSnO4", "space_group": "Imma", "property": "effective masses", "method": {"name": "r²SCAN+U without spin–orbit coupling or phonons, as the bare bands' conductivity masses, averaged over each edge's carriers at 300 K", "program": "The DFT code and BoltzTraP2 26.3.1", "known_error": "We have no test on magnets, whose masses depend strongly on the functional and the U."}, "notes": ["A carrier's mass is the harmonic mean over directions.", "The distance to the next band is the least at one k-point, among the states within 0.1 eV of the edge.", "The moments are held in their order, which a real crystal may have lost at 300 K. Another order, even of nearly the same energy, can halve or double a heavy mass.", "Values are capped at 50 mₑ. A heavier mass is only rough, and the interpolation's noise can make it far too light.", "These masses can depend strongly on the U, and with the same U two codes differed by a quarter in one of our tests. Real carriers in such a crystal may hop as small polarons, which are left out.", "The remaining notes are on the crystal's structure and ground state.", "In our tests on oxides of divalent Mn or Ni, the gap in r²SCAN with a U was mostly too narrow, by up to 1.8 eV.", "r²SCAN+U can choose the wrong magnetic order, or give one to a crystal that really has none."], "caution": "Some of these results are doubtful; see the notes after them.", "structure": {"cell": {"a": 6.055, "b": 6.308, "c": 8.841}, "sites": [["Zn", "4e", 0, 0.25, 0.6431], ["Mn", "4c", 0.25, 0.25, 0.25], ["Sn", "4a", 0, 0, 0], ["O", "8h", 0, 0.0086, 0.2305], ["O", "8i", 0.2322, 0.25, 0.9992]], "relaxed_in": "r²SCAN+U (U = 1.7 eV on Mn)", "starting_structure": "a calculated one from the Alexandria database"}, "values": {"electron_mass_mₑ": 0.28, "electron_masses_by_direction_mₑ": {"along a": 0.27, "along c": 0.28, "along b": 0.28}, "electron_density_of_states_mass_mₑ": 0.27, "effective_density_of_conduction_states_at_300_K_per_cm3": 3.5e+18, "distance_to_the_next_conduction_band_of_its_spin_eV": 2.6, "hole_mass_mₑ": 2.4, "hole_masses_by_direction_mₑ": {"along b": 1.5, "along a": 1.7, "along c": "over 50"}, "hole_density_of_states_mass_mₑ": 6.0, "effective_density_of_valence_states_at_300_K_per_cm3": 3.7e+20, "distance_to_the_next_valence_band_of_its_spin_eV": 0.0}, "ground_state": {"method": "r²SCAN+U", "program": "dft", "energy_above_hull_meV_per_atom": 26, "magnetic_order": "antiferromagnetic"}, "notes_on_the_results": {"notes": ["Holes: 1.53 mₑ along b, 1.74 along a and 1200 along c, with a harmonic mean of 2.44. Their density-of-states mass, with all bands and valleys, is 6.03 mₑ. Two bands of one spin meet at the edge, to within 5 meV.", "The gap of these bands, 0.17 eV, is well under HSE06's, 1.11, so a light band's mass is probably too light.", "The real crystal may be a metal, without these band edges.", "The magnetic cell is twice as large as the crystal's primitive cell. That folds the bands, so the next band can be the same one, brought from another wavevector.", "The remaining notes are on the crystal's structure and ground state.", "The crystal lies 26 meV per atom above another structure of this formula, one from OQMD in space group P4_122."]}, "run_times": {"this_property": ["r²SCAN+U single point with band energies, 7 runs (28 atoms, 256 k-points, spin-polarised): from 45 s (bands at 1 k-point) to 1.7 min (bands at 320 k-points) on 16 vCPUs (AMD EPYC), summing to 8.6 min.", "BoltzTraP2, band interpolation and Boltzmann transport (28 atoms, 6 bands, 413 irreducible k-points): 9 s on 4 vCPUs (Intel Xeon).", "Together these used 2.3 vCPU-hours."]}}